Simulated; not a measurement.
{"property": "formation energy and charge levels of a defect in a 2D semiconductor or insulator", "host": "monolayer MoS₂ (2H) under 2% biaxial compression", "formula": "MoS2", "defect": "F on a site of S", "symbol": "F_S", "series": ["Atoms on a site of S, in monolayer MoS₂ under 2% biaxial compression, with what is put in changing", "F_S in monolayer MoS₂, with the biaxial strain changing"], "method": "Plane-wave PAW DFT in our DFT code, on a free-standing monolayer that repeats only in its plane, with no symmetry and no vibrations. r²SCAN+rVV10 made 60 rough relaxations in a cell of 48 sites at one k-point, from different sites, remade bonds, random moves and net spins, and from the lowest neutral shapes among 120 relaxations in the learned potential PET-MAD and in another. r²SCAN+rVV10 relaxed the lowest few at each charge in the main cell of 108 sites at Γ, and HSE06, which has no dispersion here, relaxed the lowest few of those, and each charge's shape at the next. r²SCAN+rVV10 also tried HSE06's lowest. rev-vdW-DF2 relaxed only r²SCAN+rVV10's lowest, or failing that HSE06's. Each of these three functionals has its own lattice, which is strained and held. Forces were brought under 0.025 eV/Å. The charges from −2 to +2 were tried. The screened hybrid is a single point on HSE06's structure. It is r²SCAN with a share of exact exchange that follows the sheet's calculated screening, from 6% at short range to 100% at long range. Spin–orbit coupling is only in the values that name it, which are single points with any moment along the normal. Each listed charge's lowest state in the main cell was tested by our DFT code's search for lower electronic states. A charged cell is corrected to a lone defect by our own form of the dielectric-slab correction (after Komsa and others, Phys. Rev. X 4, 031044), with r²SCAN+rVV10's static polarisabilities and the far atoms' potentials.", "lab_check_and_known_error": "This kind missed its lab check for levels, sites and ionisation energies, and passed it for the type of doping. The levels were measured by tunnelling in Mo and W dichalcogenides on substrates, while these sheets are free, and are themselves uncertain by 0.1 to 0.35 eV. With spin–orbit shifts added, HSE06's one-electron levels missed 21 measured depths by 0.30 eV on average (14% of the gap, against a mark of 10%), mostly by being shallower, and ordered 87% of clearly different pairs rightly. Its charge transition levels missed 12 by 0.29 eV (15%), the screened hybrid's by 0.27 (14%), and both ordered only 55% rightly. HSE06 had the measured type of doping in 24 of 26 cases, and the site, shape or spin in 10 of 14, some of them measured on thicker crystals, and two hosts' ionisation energies missed by 3% on average. Before doubtful measurements were set aside those were 25 of 29, 10 of 15 and, for three hosts, 6%. No formation energy was checked against a measurement. In r²SCAN+rVV10, and mostly in Mo and W dichalcogenides, a cell about twice as large moved formation energies and levels by 0.02 eV on average (under 1% of the mean energy or gap), though a shallow carrier's can move by 0.2. In that functional VASP repeated 49 formation energies to 0.02 eV on average (0.7% of their mean size), and 99 levels to under 0.01 eV (0.3% of the gap). In 59 cases from across this kind, a search with three times the starts found an HSE06 state that was over 0.1 eV lower (4% of a typical gap) at 10 of 195 charges, by up to 0.85 eV, though at none in a Mo or W dichalcogenide.", "definitions": "A defect counts as named while its guests stay near their sites and no other atom leaves its own by most of a bond. Other defects of the same atoms, such as swaps, weren't searched in full. Charge transition levels are thermodynamic, between the lowest shapes and spins found at each charge, and include the weakly screened energy of charging a sheet in vacuum. Of the band gaps, only the screened hybrid's and G₀W₀'s have that energy too, so a level just beyond another method's edge (a negative depth) can be inside a free sheet's gap. The screened hybrid's depths can be a few tenths of an eV too large, as its gap is mostly wider than G₀W₀'s and lacks spin–orbit coupling. A substrate or a dielectric would narrow the gap, and make donors and acceptors shallower. A carrier spreads over the cell if its mean weight on the outer half of the atoms is over 60% of that on all. A charge that is only such a carrier isn't counted, and a method that doesn't hold a charge has no value for its levels. A defect that is positive at mid-gap acts as a donor, and one that is negative as an acceptor, while a neutral one may still be a deep trap. There two charges are given where a level lies within 0.1 eV, and a neutral defect's spread carrier counts as given up. The screening length is 2π times the in-plane polarisability. One-electron levels are Kohn–Sham eigenvalues above that method's valence band, aligned by the far atoms with no charge correction. They're among the ten bands on either side of the last filled one, less those that spread over the cell. Without spin or spin–orbit coupling each holds two electrons. HSE06's solid reservoirs have r²SCAN+rVV10's cells, which are scaled to its own minimum unless they hold layers, chains or molecules. In a limit that is rich in one of the host's elements, the monolayer sets the other's, and no further compound is considered. A method in which the monolayer is unstable against its elements has no such limits. Heights count from the bent sheet, and nearest atoms are in Å from the defect's middle, with z along the normal. Moments are Hirshfeld's. A small v is a vacancy.", "notes": ["F_S(-1) has another spin within 0.05 eV in HSE06, so its spin is undecided.", "At the charge +2, r²SCAN+rVV10 didn't hold a further hole at the defect.", "In r²SCAN+rVV10 the level to the charge -2 lies well inside the conduction band, and isn't listed."], "host_values": {"lattice_constants_Å": {"HSE06": [3.087], "r²SCAN+rVV10": [3.109], "rev-vdW-DF2": [3.107]}, "bonds_in_HSE06_Å": {"Mo–S": [2.37]}, "band_gap_eV": {"HSE06": 2.5, "screened hybrid": 3.01, "r²SCAN+rVV10": 2.03, "rev-vdW-DF2": 1.81, "r²SCAN+rVV10 with spin–orbit coupling": 1.92}, "valence_band_from_the_vacuum_eV": {"HSE06": -6.28, "screened hybrid": -6.58, "r²SCAN+rVV10": -6.1, "rev-vdW-DF2": -6.07, "r²SCAN+rVV10 with spin–orbit coupling": -6.03}, "static_screening_length_in_r²SCAN+rVV10_Å": 41.1, "formation_energy_eV_per_formula_unit": {"HSE06": -2.88, "r²SCAN+rVV10": -2.73, "rev-vdW-DF2": -2.64}}, "formation_energy_when_neutral_eV": {"from F₂ gas and α-S": {"HSE06": -0.42, "r²SCAN+rVV10": -0.76, "rev-vdW-DF2": -0.51}, "on the two limits": "They are lower bounds, since a guest's own compounds with the host's elements may form first, which can raise them by several eV.", "Mo-rich, with F from F₂ gas": {"HSE06": -1.86, "r²SCAN+rVV10": -2.12, "rev-vdW-DF2": -1.83}, "S-rich, with F from F₂ gas": {"HSE06": -0.42, "r²SCAN+rVV10": -0.76, "rev-vdW-DF2": -0.51}}, "charge_with_the_Fermi_level_at_mid_gap": {"HSE06": "+1 or 0", "screened hybrid": "+1 or 0", "r²SCAN+rVV10": "+1 or 0", "rev-vdW-DF2": "+1 or 0"}, "charges_stable_within_the_gap": {"HSE06": [1, 0, -1], "screened hybrid": [1, 0, -1]}, "charge_transition_levels": [{"transition": "(+1/0)", "from_the_vacuum_eV": {"HSE06": -5.08, "screened hybrid": -5.05, "r²SCAN+rVV10": -5.07, "rev-vdW-DF2": -5.1, "r²SCAN+rVV10 with spin–orbit coupling": -5.07}, "above_the_valence_band_eV": {"HSE06": 1.2, "screened hybrid": 1.53, "r²SCAN+rVV10": 1.03, "rev-vdW-DF2": 0.97, "r²SCAN+rVV10 with spin–orbit coupling": 0.96}, "below_the_conduction_band_eV": {"HSE06": 1.3, "screened hybrid": 1.49, "r²SCAN+rVV10": 0.99, "rev-vdW-DF2": 0.84, "r²SCAN+rVV10 with spin–orbit coupling": 0.96}}, {"transition": "(0/-1)", "from_the_vacuum_eV": {"HSE06": -3.96, "screened hybrid": -4.0, "r²SCAN+rVV10": -4.07, "rev-vdW-DF2": -4.32, "r²SCAN+rVV10 with spin–orbit coupling": -4.07}, "above_the_valence_band_eV": {"HSE06": 2.32, "screened hybrid": 2.57, "r²SCAN+rVV10": 2.03, "rev-vdW-DF2": 1.75, "r²SCAN+rVV10 with spin–orbit coupling": 1.96}, "below_the_conduction_band_eV": {"HSE06": 0.18, "screened hybrid": 0.44, "r²SCAN+rVV10": -0.01, "rev-vdW-DF2": 0.06, "r²SCAN+rVV10 with spin–orbit coupling": -0.04}}], "agreement_of_the_methods": "HSE06, r²SCAN+rVV10 and rev-vdW-DF2 agree on the sign of the formation energy from the elements, and span 0.34 eV, or 45% of the largest. HSE06, screened hybrid, r²SCAN+rVV10 and rev-vdW-DF2 agree on its charge at mid-gap, though a level lies close to there. From the vacuum, the 4 functionals' (+1/0) levels span 0.05 eV, or 2% of HSE06's gap. From the vacuum, the 4 functionals' (0/-1) levels span 0.36 eV, or 14% of HSE06's gap.", "states": [{"charge": 1, "method": "HSE06", "net_spin_μB": 0, "structure": "One F lies 0.36 Å inwards from a site of S, with 3 Mo at 2.16 Å.", "Bader_charges_e": ["F -0.71"], "one_electron_levels_in_the_gap_eV": {"HSE06": ["2.15 (×3): empty, 62% on Mo, 32% on S, 6% on F"], "r²SCAN+rVV10 with spin–orbit coupling": ["1.54 (×4): empty", "1.62 (×2): empty"]}, "charge_correction_eV": 0.78, "nearest_atoms": ["F 0.00 0.00 1.17", "Mo 0.00 -1.77 -0.07", "Mo 1.53 0.89 -0.07", "Mo -1.54 0.89 -0.07", "S 0.00 0.00 -1.64", "S 1.52 -2.64 1.53", "S 3.04 0.01 1.53", "S 1.53 2.63 1.53", "S -1.52 -2.64 1.53", "S -1.53 2.63 1.53", "S -3.04 0.00 1.53"]}, {"charge": 0, "method": "HSE06", "net_spin_μB": 1, "structure": "One F lies 0.23 Å inwards and 0.25 Å sideways from a site of S, with 2 Mo at 2.12 Å. From it, that site's other neighbours are 1 Mo at 2.57 Å.", "largest_moments_μB": ["Mo 0.72", "F 0.06", "Mo 0.05", "Mo 0.05"], "Bader_charges_e": ["F -0.73"], "one_electron_levels_in_the_gap_eV": {"HSE06": ["0.79: up, filled, 63% on Mo, 29% on S, 8% on F", "2.36: up, empty, 64% on Mo, 34% on S", "2.40: up, empty, 56% on Mo, 40% on S", "2.33: down, empty, 58% on Mo, 36% on S, 6% on F", "2.40: down, empty, 64% on Mo, 34% on S"], "r²SCAN+rVV10 with spin–orbit coupling": ["0.99: filled", "1.77 (×2): empty", "1.83 (×2): empty", "1.89: empty"]}, "nearest_atoms": ["F 0.00 0.00 1.30", "Mo 0.20 -1.64 -0.03", "Mo -1.32 0.99 -0.03", "Mo 1.81 1.05 -0.19", "S -2.85 0.12 1.55", "S -1.32 -2.53 1.55", "S 0.21 0.12 -1.62", "S 1.75 2.73 1.49", "S 3.25 0.15 1.49", "S 1.75 -2.50 1.55", "S -1.29 2.76 1.55", "Mo -2.86 -1.65 -0.02"]}, {"charge": -1, "method": "HSE06", "net_spin_μB": 0, "structure": "One F lies 0.43 Å sideways from a site of S, with 2 Mo at 2.15 Å. From it, that site's other neighbours are 1 Mo at 2.85 Å.", "Bader_charges_e": ["F -0.74"], "one_electron_levels_in_the_gap_eV": {"HSE06": ["1.35: filled, 64% on Mo, 28% on S, 8% on F"], "r²SCAN+rVV10 with spin–orbit coupling": ["1.28 (×2): filled"]}, "charge_correction_eV": 0.81, "nearest_atoms": ["F 0.00 0.00 1.51", "Mo -1.11 1.05 0.01", "Mo 0.36 -1.49 0.01", "Mo 1.94 1.12 -0.24", "S -2.70 0.21 1.56", "S -1.16 -2.44 1.56", "S 1.91 2.79 1.46", "S 3.38 0.25 1.46", "S 1.92 -2.37 1.56", "S -1.09 2.85 1.56", "S 0.36 0.20 -1.65", "Mo -2.71 -1.57 0.00"], "next_states_found": [{"higher_by_eV": {"HSE06": 0.02}, "net_spin_μB": 2, "structure": "One F lies 0.11 Å inwards and 0.25 Å sideways from a site of S, with 3 Mo at 2.07 and 2.50 (×2) Å."}, {"higher_by_eV": {"HSE06": 0.03}, "net_spin_μB": 0, "structure": "One F lies 0.06 Å inwards and 0.30 Å sideways from a site of S, with 1 Mo at 2.06 Å. From it, that site's other neighbours are 2 Mo at 2.55 Å. Its moments are opposed (a broken-symmetry state), so this isn't a true gap between multiplets."}]}], "run_times": ["r²SCAN+rVV10 single point in our DFT code (48 atoms): 12 s on 4 vCPUs (AMD EPYC).", "r²SCAN+rVV10 rough relaxations of the search, up to eight in turn, in our DFT code, 19 runs (48 atoms): 36 to 1,248 s each on 4 vCPUs (AMD EPYC 9755).", "relaxations with a learned potential, and not DFT (48 atoms): 3 s on one shared H100.", "relaxations with the learned potential PET-MAD, and not DFT (48 atoms): 88 s on 16 vCPUs (AMD EPYC).", "r²SCAN+rVV10 single point in our DFT code, 5 runs (108 atoms): 46 to 119 s each on 16 vCPUs (AMD EPYC, AMD EPYC 9755, Intel Xeon, Intel Xeon 6975P-C).", "r²SCAN+rVV10 relaxation in our DFT code, 9 runs (108 atoms): 79 to 372 s each on 16 vCPUs (AMD EPYC 9755, Intel Xeon 6975P-C).", "HSE06 single point in our DFT code (108 atoms): 137 s on 16 vCPUs (AMD EPYC).", "HSE06 relaxation in our DFT code, 9 runs (108 atoms): 11 to 33 s each on one H100.", "HSE06 search for a lower electronic state in our DFT code, 4 runs (108 atoms): 36 to 67 s each on one H100.", "r²SCAN+rVV10 search for a lower electronic state in our DFT code, 4 runs (108 atoms): 351 to 553 s each on 16 vCPUs (AMD EPYC 9755, Intel Xeon 6975P-C).", "screened hybrid single point in our DFT code (108 atoms): 1,983 s on 16 vCPUs (Intel Xeon).", "screened hybrid single point with a search for a lower electronic state in our DFT code, 3 runs (108 atoms): 36 to 82 s each on one H100.", "rev-vdW-DF2 single point in our DFT code (108 atoms): 53 s on 16 vCPUs (Intel Xeon).", "rev-vdW-DF2 relaxation with a search for a lower electronic state in our DFT code, 3 runs (108 atoms): 91 to 318 s each on 16 vCPUs (AMD EPYC 9755, Intel Xeon 6975P-C).", "r²SCAN+rVV10 spin–orbit single point in our DFT code (108 atoms): 14 s on one H100.", "r²SCAN+rVV10 spin–orbit single point with a search for a lower electronic state in our DFT code, 3 runs (108 atoms): 18 to 35 s each on one H100."]}